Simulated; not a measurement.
{"formula": "Ni3GeSe2S2", "space_group": "C2", "property": "phonon spectrum", "method": {"name": "harmonic phonons by finite displacements in r²SCAN", "program": "The DFT code for the forces and phonopy 4.13 for the interpolation, with our own scripts for the force constants and sums", "known_error": "In our tests on crystals that r²SCAN makes magnetic metals, the highest optical frequency at Γ, without any longitudinal shift, was typically 4% from the measured one and at worst 19% (12 crystals), but it gave a stable ferromagnet (hcp Co) a large imaginary mode in two programs."}, "notes": ["The force constants are from frozen waves at 6 distinct wavevectors, on a superlattice that is at least 10 Å across.", "The sums over the modes are given whether or not the crystal survives to each temperature, and leave out anharmonicity, thermal expansion and the spins' part.", "The k-points can move a metal's low modes far: in our tests a denser mesh raised one by half in one metal, and made a large imaginary one real in another.", "The spectrum is that of this magnetic state, and weak moments that the real metal lacks could hide an instability.", "An instability that the Fermi surface causes between the calculated wavevectors could be missed, as could a weak one to a uniform strain.", "The Debye temperature is that of a Debye spectrum with the same mean frequency, and can lie far from the usual one, which rests on the sound waves.", "Wavevectors q are in the reciprocal axes of the conventional cell.", "The remaining notes are on the crystal's structure and ground state.", "r²SCAN's large moments can open a gap in a chalcogenide or pnictide of Fe, Co or Ni that is really a metal, as FeSe is, though a real gap may also be over twice as wide.", "r²SCAN can choose the wrong magnetic order, or give one to a crystal that really has none."], "caution": "Some of these results are doubtful; see the notes after them.", "values": {"has_imaginary_modes": false, "highest_frequency_cm-1": 354, "optical_frequencies_at_gamma_cm-1": [31, 77, 101, 112, 113, 118, 173, 181, 195, 207, 209, 210, 223, 226, 252, 312, 316, 324, 330, 340, 354], "frequencies_at_zone_boundary_cm-1": {"q = (1, 0, 1/2)": [51, 64, 80, 83, 94, 95, 107, 110, 135, 144, 177, 186, 201, 209, 219, 225, 230, 253, 311, 325, 326, 330, 343, 349], "q = (1/2, 1/2, 0)": [52, 67, 72, 80, 89, 95, 100, 121, 134, 144, 175, 180, 206, 210, 215, 224, 226, 251, 318, 321, 326, 332, 338, 348], "q = (0, 0, 1/2)": [54, 60, 74, 80, 90, 97, 101, 111, 135, 148, 164, 173, 210, 211, 219, 220, 222, 254, 318, 320, 327, 329, 336, 349], "q = (1/2, 1/2, 1/2)": [55, 59, 64, 68, 73, 82, 96, 112, 148, 156, 163, 181, 211, 215, 222, 224, 226, 254, 312, 324, 328, 330, 336, 348], "q = (1, 0, 0)": [60, 66, 70, 73, 86, 87, 94, 101, 126, 130, 181, 201, 212, 218, 220, 222, 227, 254, 316, 319, 327, 334, 335, 344]}, "dispersion_cm-1": {"(ζ, 0, 0)": {"ζ = 0": [0, 0, 0, 31, 77, 101, 112, 113, 118, 173, 181, 195, 207, 209, 210, 223, 226, 252, 312, 316, 324, 330, 340, 354], "ζ = 1/4*": [16, 25, 34, 43, 77, 99, 108, 110, 114, 173, 181, 192, 209, 210, 213, 223, 225, 252, 313, 316, 325, 330, 339, 353], "ζ = 1/2*": [36, 44, 58, 67, 79, 94, 100, 104, 107, 169, 179, 193, 212, 213, 219, 222, 223, 253, 314, 316, 328, 331, 337, 350], "ζ = 3/4*": [52, 59, 69, 76, 86, 92, 96, 101, 104, 151, 180, 198, 213, 216, 221, 222, 225, 254, 316, 318, 329, 331, 336, 346], "ζ = 1": [60, 66, 70, 73, 86, 87, 94, 101, 126, 130, 181, 201, 212, 218, 220, 222, 227, 254, 316, 319, 327, 334, 335, 344]}, "(0, ζ, 0)": {"ζ = 0": [0, 0, 0, 31, 77, 101, 112, 113, 118, 173, 181, 195, 207, 209, 210, 223, 226, 252, 312, 316, 324, 330, 340, 354], "ζ = 1/4*": [31, 42, 61, 63, 83, 90, 100, 118, 119, 170, 175, 192, 204, 210, 213, 224, 225, 251, 314, 318, 327, 330, 338, 352], "ζ = 1/2*": [53, 68, 73, 78, 85, 94, 109, 116, 131, 157, 158, 191, 202, 213, 214, 224, 226, 251, 316, 322, 330, 331, 335, 348], "ζ = 3/4*": [60, 66, 70, 79, 87, 94, 97, 105, 137, 137, 168, 197, 208, 216, 217, 223, 226, 253, 317, 323, 326, 333, 335, 346], "ζ = 1": [60, 66, 70, 73, 86, 87, 94, 101, 126, 130, 181, 201, 212, 218, 220, 222, 227, 254, 316, 319, 327, 334, 335, 344]}, "(0, 0, ζ)": {"ζ = 0": [0, 0, 0, 31, 77, 101, 112, 113, 118, 173, 181, 195, 207, 209, 210, 223, 226, 252, 312, 316, 324, 330, 340, 354], "ζ = 1/8*": [7, 20, 39, 45, 79, 98, 108, 111, 118, 173, 177, 197, 204, 207, 213, 223, 225, 252, 312, 317, 324, 331, 338, 353], "ζ = 1/4*": [27, 38, 64, 75, 83, 92, 102, 107, 117, 168, 173, 189, 206, 210, 215, 221, 225, 253, 314, 319, 326, 331, 336, 352], "ζ = 3/8*": [45, 53, 73, 85, 88, 97, 99, 113, 118, 158, 169, 177, 209, 212, 217, 220, 223, 254, 316, 321, 328, 328, 336, 350], "ζ = 1/2": [54, 60, 74, 80, 90, 97, 101, 111, 135, 148, 164, 173, 210, 211, 219, 220, 222, 254, 318, 320, 327, 329, 336, 349]}}, "density_of_states": {"bin_width_cm-1": 20, "percent_of_modes": [0, 1, 5, 10, 11, 7, 2, 4, 7, 3, 11, 9, 4, 0, 0, 5, 15, 5]}, "mean_frequency_cm-1": 191, "mean_frequency_by_element_cm-1": {"Ni": 160, "Ge": 181, "Se": 161, "S": 275}, "debye_temperature_of_the_mean_frequency_K": 367, "widest_gap_cm-1": 57, "branch_groups": [{"branches": 17, "range_cm-1": [0, 230], "kinetic_energy_percent": {"Ni": 47, "Se": 33, "Ge": 12}}, {"branches": 1, "range_cm-1": [251, 254], "kinetic_energy_percent": {"Ge": 55, "Se": 43}}, {"branches": 6, "range_cm-1": [311, 354], "kinetic_energy_percent": {"S": 75, "Ni": 17}}], "zero_point_energy_meV_per_atom": 35.6, "vibrational_free_energy_meV_per_atom": {"50 K": 35, "100 K": 31, "200 K": 13, "298 K": -16, "600 K": -145, "1000 K": -375}, "vibrational_entropy_J_per_K_mol_atoms": {"50 K": 3.8, "100 K": 11.0, "200 K": 23.4, "298 K": 32.1, "600 K": 48.8, "1000 K": 61.4}, "isochoric_heat_capacity_J_per_K_mol_atoms": {"50 K": 6.9, "100 K": 14.2, "200 K": 20.8, "298 K": 22.9, "600 K": 24.4, "1000 K": 24.7}, "isochoric_specific_heat_at_298_K_J_per_g_K": 0.389, "mean_on_site_force_constant_N_per_m": {"Ni": 112, "Ge": 179, "Se": 143, "S": 161}, "rms_displacement_along_one_axis_at_298_K_Å": null, "rms_displacement_along_one_axis_at_0_K_Å": null, "rms_displacement_by_axis_at_298_K_Å": null}, "structure": {"cell": {"a": 11.891, "b": 5.171, "c": 5.372, "beta": 115.61}, "sites": [["Ni", "2a", 0, 0, 0], ["Ni", "4c", 0.2483, 0.4447, 0.2158], ["Ge", "2b", 0, 0.4591, 0.5], ["Se", "4c", 0.1311, 0.7249, 0.3631], ["S", "4c", 0.1257, 0.2086, 0.8657]], "relaxed_in": "r²SCAN", "starting_structure": "a calculated one from the Open Quantum Materials Database"}, "ground_state": {"method": "r²SCAN", "program": "dft", "energy_above_hull_meV_per_atom": 84, "magnetic_order": "antiferromagnetic"}, "notes_on_the_results": {"notes": ["With so small a gap the electrons are smeared by 0.15 eV, as a metal's are, which can put some of them across it.", "The band gap in r²SCAN is too small for Born charges, so the LO–TO splitting is left out near Γ, and the top of each band of modes may be too low. So may the highest frequency, and any gap between the bands may be too wide or not be real.", "No mode is imaginary at the wavevectors that were calculated. Between them the interpolation dips to 5i cm⁻¹ in a few modes, which is probably its own error.", "The zone's boundary is listed only where a wave doubles the cell. The softest mode there has 55% of its kinetic energy on Ni and 35% on Se. Ni moves furthest.", "The displacements are unsettled and may be far off, and the sums at 50 to 200 K are less sure than the rest, since they rest on the longest waves, which the interpolation makes too soft.", "It's calculated as a metal, without LO–TO splitting, so if the real crystal has a gap, the top of each band of modes may be too low.", "The forces are those of its calculated antiferromagnetic order at 0 K.", "The dispersion's lines are in the reciprocal axes of the conventional cell, and run from Γ up to the wave that doubles the primitive cell. A point with * is interpolated, which is least sure for the lowest branches, and can make a real mode imaginary. Here the interpolation may well make the lowest modes too soft. Without the LO–TO splitting, its longitudinal modes may be too low at ζ = 0, and any interpolated point is less sure."]}, "run_times": {"this_property": ["r²SCAN single point, 114 runs (spin-polarised): from 37 s (16 atoms, 300 k-points) to 4.6 min (32 atoms, 150 k-points) on 16 vCPUs, summing to 3.9 h.", "phonopy, phonon spectrum and thermal properties from given force constants (8 atoms): 2 s on 4 vCPUs (Intel Xeon).", "phonopy, phonon density of states from given force constants (8 atoms): 2 s on 4 vCPUs (Intel Xeon).", "phonopy, phonon dispersion from given force constants (8 atoms): 2 s on 4 vCPUs (Intel Xeon).", "Together these used 62 vCPU-hours."]}}